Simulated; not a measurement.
{"formula": "LaCeNiSe4", "space_group": "P2_1/m", "property": "relaxed structure and formation energy", "method": {"name": "r²SCAN", "program": "dft", "known_error": "On magnetic metals in our tests, it missed measured formation enthalpies by 0.08 eV per atom and volumes by 2% on average. Its competing phases and elements may have used any of our builds. Put on one zero, their energies agreed within 0.13 meV per atom in nine of ten, but about one magnetic run in fifty ended in another state."}, "notes": ["A learned potential took the relaxation's first steps, and DFT finished it. No distortion of lower symmetry was looked for, except any that an order of spins or orbitals brings, so the crystal may be unstable against one.", "The hull is built from a list of measured and predicted phases of these elements, in the same method. Most of those were relaxed by a learned potential and then loosely by DFT, which in a few left the potential's cell as it was.", "In our tests the cohesive energies of 22 transition metals missed by 0.4 eV per atom on average, and a compound carries its elements' errors in proportion.", "The states at the Fermi level are averaged over about 0.1 eV.", "A label such as Se1 counts that element's sites, in the structure's order.", "Our list of phases has no other structure of this formula, so none was compared.", "r²SCAN leaves the 4f electron of trivalent Ce at the Fermi level, which can make an insulator a metal. A partly filled 4f shell has several states in r²SCAN, and a calculation can end in one that is up to 0.1 eV per atom above the lowest.", "Without a U, r²SCAN can turn an insulating sulfide or selenide with moments into a metal, as r²SCAN did GaV₄S₈ in our tests, though most such metals had no gap in HSE06 either.", "r²SCAN can give a metal moments that are too large, or that the real one lacks, and can choose the wrong order.", "The moment on Ce is the spin alone, without the orbital moment, which opposes the spin and is usually larger."], "values": {"formation_energy_eV_per_atom": -1.673, "energy_above_hull_meV_per_atom": 71, "cohesive_energy_eV_per_atom": 4.91, "band_gap_eV": 0.0, "states_at_fermi_level_per_eV_per_atom": 0.47, "unenhanced_sommerfeld_coefficient_mJ_per_K2_per_mol_of_atoms": 1.1, "density_g_per_cm3": 6.4, "volume_Å3_per_atom": 24.24, "magnetic_order": "antiferromagnetic", "kind_of_order_is_decided_in_this_method": true, "net_moment_μB_per_formula_unit": 0.0, "dimensions_of_bonding": 3, "is_polar": false, "nearest_neighbours_Å": {"Ni–Se": 2.31, "Ce–Se": 2.97, "La–Se": 3.0}, "neighbours": {"La": "8 Se at 3.00 to 3.18 Å", "Ce": "8 Se at 2.97 to 3.18 Å and 1 Ni at 3.27 Å", "Ni": "4 Se (2 at 2.31, 1 at 2.33 and 1 at 2.38 Å) and 1 Ce at 3.27 Å [NiSe₄, with angles of 83, 109, 113 and 123°]", "Se1": "1 Ni at 2.33 Å, 3 Ce (1 at 2.98 and 2 at 3.18 Å) and 1 La at 3.00 Å", "Se2": "1 Ni at 2.38 Å, 1 Ce at 2.97 Å and 3 La (1 at 3.00 and 2 at 3.18 Å)", "Se3": "1 Ni at 2.31 Å, 2 Ce at 3.11 and 3.13 Å and 2 La at 3.14 and 3.16 Å"}, "shortest_distances_of_other_pairs_Å": {"La–Ni": 3.7}, "lowest_mixture_of_other_formulas": [{"formula": "LaCeSe3", "space_group": "Pnma", "share_of_atoms": 0.714, "formation_energy_eV_per_atom": -2.302, "structure_is_from": "Alexandria"}, {"formula": "NiSe", "space_group": "P6_3/mmc", "share_of_atoms": 0.286, "formation_energy_eV_per_atom": -0.348, "structure_is_from": "the Materials Project"}], "energy_above_that_mixture_meV_per_atom": 71}, "structure": {"cell": {"a": 6.989, "b": 6.01, "c": 8.449, "beta": 106.97}, "sites": [["La", "2e", 0.2315, 0.25, 0.431], ["Ce", "2e", 0.2404, 0.25, 0.9375], ["Ni", "2e", 0.7515, 0.25, 0.8198], ["Se", "2e", 0.9171, 0.25, 0.1019], ["Se", "2e", 0.9233, 0.25, 0.6148], ["Se", "4f", 0.4924, 0.5049, 0.7478]], "relaxed_in": "r²SCAN", "before_relaxation": {"source": "a calculated one from the Alexandria database", "space_group": "P2_1/m", "cell": {"a": 6.984, "b": 5.92, "c": 8.391, "beta": 106.94}, "sites": [["La", "2e", 0.2339, 0.25, 0.4303], ["Ce", "2e", 0.2363, 0.25, 0.9391], ["Ni", "2e", 0.7498, 0.25, 0.8174], ["Se", "2e", 0.9174, 0.25, 0.1008], ["Se", "2e", 0.9282, 0.25, 0.6176], ["Se", "4f", 0.4862, 0.5068, 0.7517]]}}, "notes_on_the_results": {"notes": ["Through its 8 Se, La shares faces with 2 Ce, edges with 4 La, 2 Ce and 3 Ni, and corners with 2 La, 4 Ce and 2 Ni. Through its 8 Se, Ce shares faces with 2 La, edges with 2 La, 4 Ce and 4 Ni, and corners with 4 La and 2 Ce. Through its 4 Se, Ni shares edges with 3 La and 4 Ce, and corners with 2 La.", "The formation energy is relative to double hcp La, fcc Ce, ferromagnetic fcc Ni and trigonal Se."]}, "run_times": {"relaxation_and_ground_state": ["The learned potential PET-OMat, first guess at the structure, which DFT may not use (14 atoms): 12 s on 4 vCPUs (Intel Xeon).", "r²SCAN single point (14 atoms, 36 k-points, spin-polarised): 3.3 min on 4 vCPUs (Intel Xeon).", "r²SCAN single point, 22 runs (spin-polarised): from 50 s (14 atoms, 100 k-points, light settings) to 14 min (28 atoms, 48 k-points, light settings) on 16 vCPUs, summing to 1.8 h.", "r²SCAN single point, 3 runs (28 atoms, spin-polarised): from 5.5 min (140 k-points) to 30 min (144 k-points) on 32 vCPUs (Intel Xeon), summing to 52 min.", "r²SCAN relaxation, 5 runs (spin-polarised): from 11 min (14 atoms, 252 k-points, 5 steps) to 20 min (28 atoms, 140 k-points, 8 steps) on 16 vCPUs (Intel Xeon), summing to 77 min.", "r²SCAN relaxation, 3 runs (28 atoms, spin-polarised): from 31 min (60 k-points, 7 steps) to 1.7 h (144 k-points, 5 steps) on 32 vCPUs (Intel Xeon), summing to 3.3 h.", "r²SCAN single point (14 atoms, 96 k-points, light settings): 33 s on 4 vCPUs (Intel Xeon).", "r²SCAN single point, 8 runs (28 atoms, spin-polarised, light settings): from 25 s to 99 s (both of those: 48 k-points) on 16 vCPUs (Intel Xeon), summing to 7.6 min.", "r²SCAN single point with band energies (28 atoms, 144 k-points, bands at 124 k-points, spin-polarised): 13 min on 16 vCPUs (Intel Xeon).", "Together these used 187 vCPU-hours."]}}